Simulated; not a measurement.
{"formula": "Th5Pb4", "space_group": "P6_3/mcm", "property": "optical response and colour of a metal", "method": {"name": "r²SCAN", "program": "dft", "known_error": "In our tests on 21 metals, its reflectance near 633 nm missed the measured one by 4 percentage points in the median, but by 19 to 28 in copper, TiN and AuAl₂, and in an earlier test by 38 in VN."}, "notes": ["The spectrum is that of independent particles, without local fields or spin–orbit coupling. The free electrons' damping isn't calculated, but taken as 0.1 eV. The transitions between bands are smeared by 0.1 eV, and their lifetimes, which would smooth peaks and dips, are left out.", "A reflectance is a flat surface's at normal incidence, and the colour is that of its mirror reflection in daylight. They and ε are means over polarisations. The film is free-standing and has that mean ε, and the sunlight is AM1.5G. The sphere is far smaller than the wavelength, and a value for a range is a mean over photon energy.", "The lowest plasmon is taken as the first energy at which ε₁ rises through zero with an ε₂ under 2, or under 5 if that zero is sharp. The strongest peak of energy loss can lie far higher. Over 8 eV ε₁ often grazes zero, so the plasmon can be many eV wide, and another zero could have counted. Its energy hasn't been tested against measurement."], "caution": "The crystal's structure or ground state is in some doubt; see the notes after the results.", "values": {"unscreened_plasma_energy_of_free_electrons_eV": 2.74, "least_unscreened_plasma_energy_over_polarisations_eV": 1.97, "polarisation_of_plasmon_and_onset": "along c", "lowest_plasmon_eV": 14.32, "interband_onset_eV": null, "reflectance_percent": {"450 nm": 50, "550 nm": 56, "633 nm": 54, "650 nm": 55}, "permittivity_at_633_nm": {"ε1": 2.0, "ε2": 23}, "interband_ε2": {"0.5 eV": 47, "0.75 eV": 47, "1 eV": 32, "1.25 eV": 31, "1.5 eV": 29, "2 eV": 23, "3 eV": 15, "5 eV": 11}, "colour_CIELAB": {"L*": 79, "a*": -3, "b*": 4, "C*": 5}, "sunlight_absorbed_by_an_opaque_piece_percent": 42, "daylight_through_a_10_nm_film_percent": 20, "width_of_hyperbolic_range_eV": 0.0, "absorption_of_a_small_sphere_in_water_um2_per_um3": {"400 to 700 nm": 14, "700 to 1350 nm": 4.3}, "mean_interband_ε2_from_800_to_2500_nm": 37}, "structure": {"cell": {"a": 9.833, "c": 6.643}, "sites": [["Th", "4d", "1/3", "2/3", 0], ["Th", "6g", 0.2796, 0, 0.25], ["Pb", "2b", 0, 0, 0], ["Pb", "6g", 0.6192, 0, 0.25]], "relaxed_in": "r²SCAN", "starting_structure": "a calculated one from the Materials Project"}, "ground_state": {"method": "r²SCAN", "program": "dft", "energy_above_hull_meV_per_atom": 0, "magnetic_order": "none"}, "notes_on_the_results": {"notes": ["The free electrons' plasma energy is 2.74 eV (2.0 across c and 3.8 along c). The plasmon is given for light polarised along c, where the crystal conducts best. That polarisation's ε₁ first rises through zero at 1.80 eV, but with an ε₂ of 21 that is too damped to count as a plasmon. The lowest zero that is sharp, or has little loss, is the plasmon at 14.32 eV.", "For light polarised along c, the ε₂ of the transitions between bands is already over 1 at 0.3 eV, the lowest energy that is looked at, so no onset is given. A clear window, in which it stays under 1 just above the plasmon, is looked for only where the plasmon lies under 5 eV.", "The absorption of a small sphere of it in water has no strong, clear peak between 0.5 and 5 eV, but rises to 49 μm² per μm³ by 5 eV. The sphere's plasmon needs ε₁ near −3.5 and a small ε₂.", "From 0.3 eV, the lowest energy that is looked at, to 1.80 eV, ε₁ is negative for one polarisation and positive for another, and that is the widest of several such stretches. But to count as hyperbolic it has to be larger in size than ε₂ in both, and no such range is 0.05 eV wide. Within that stretch it comes nearest at 0.48 eV, where ε is 24 + 43i across c and −42 + 72i along c.", "The remaining notes are on the crystal's structure and ground state.", "Learned potentials relaxed some other structures of this formula and put them higher, and DFT didn't calculate them, so one may still be lower."]}, "run_times": {"this_property": ["r²SCAN single point with independent-particle optics (18 atoms, 175 k-points, 387 bands, k·p interpolation between the k-points): 8.3 min on 4 vCPUs (AMD EPYC)."]}}